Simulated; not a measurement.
{"material": "amorphous Al₆₃Zr₂₇Hf₁₀ oxide", "family": "amorphous high-κ oxides", "design": {"base": "Al", "second": "Zr", "second_percent": 27, "third": "Hf", "third_percent": 10, "fourth": null, "fourth_percent": 0, "nitrogen": 0}, "nominal_atomic_percent": {"Al": 23.46, "Hf": 3.72, "O": 62.76, "Zr": 10.06}, "method": "The learned potential PET-MAD-S 1.6 cooled 6 melts of about 102 atoms (starting temperature 3600 to 4300 K) at 79 to 94 K/ps, with its pressure corrected to DFT's, to 45% of their starting temperature, and then to 300 K in a few ps. r²SCAN+rVV10 then relaxed each glass's atoms and volume at 0 K. Springs kept the hot anions from pairing. So fast a quench leaves more disorder than a real glass has, and the composition may really crystallise or unmix. VASP then calculated the cells in r²SCAN+rVV10 at one k-point, without spin. A learned potential proposes how the ions follow a strain or a field, and directions in which it slides are pinned. That can leave one cell's modulus a fifth too high. The moduli are Voigt's averages, an upper bound. Neighbours are counted within 1.32 times the cation's usual distance to its three nearest anions, and their means are over the cations. The mean bond length averages each kind of bond's median. The formation energy is from the elements' crystals and molecules, with no correction. The electrons' responses are plain r²SCAN's. The spectrum is of independent electrons on a finer mesh, with the empty bands raised by HSE06's shift. Tauc's line is fitted where α is 30,000 to 200,000 per cm, and no gap is given where it ends well below the cells' lowest transitions. The index is at 633 nm, from ε∞ in a finite field, with that spectrum's dispersion.", "check_against_measurements": {"summary": "Against measurements on dense films and bulk glasses of oxides and oxynitrides, this method's mean error, and its root-mean-square error in a change, were: density 1% low and 5% (45 cases); Young's modulus 18% low and 21% (29 cases); index 1% high and 3% (34 cases); dielectric constant κ 3% low and 37% (76 cases); Tauc gap 13% low and 23% (31 cases, and 1 with no value). Over amorphous materials of all sorts, they were 1% high and 2% for 50 bond lengths, and 1% high and 13% for 53 coordination numbers. No formation energy or thermal conductivity was compared.", "properties": {"density": {"bar": "met", "least_change_taken_as_resolved": "12%"}, "Young's modulus": {"bar": "missed, with an error in a change of 21% (23% among films), against a bar of 11% and 64% for predicting no change", "least_change_taken_as_resolved": "26%"}, "refractive index": {"bar": "missed, with an error in a change of 4.1% among films, against a bar of 3.5% and 19% for predicting no change", "least_change_taken_as_resolved": "7%"}, "dielectric constant κ": {"bar": "missed, with an error in a change of 37% (45% among films), against a bar of 15% and 90% for predicting no change", "least_change_taken_as_resolved": "57%"}, "Tauc gap": {"bar": "missed, with an error in a change of 23%, against a bar of 9% and 39% for predicting no change", "least_change_taken_as_resolved": "26%"}, "mean bond length": {"bar": "missed, with an error in a change of 2.7% among films, against a bar of 2% and 22% for predicting no change", "least_change_taken_as_resolved": "4%"}, "mean coordination number": {"bar": "missed, with an error in a change of 13% (15% among films), against a bar of 10% and 69% for predicting no change", "least_change_taken_as_resolved": "17%"}}}, "density_g_per_cm3": {"mean": 4.754, "standard_error": 0.068, "cells": 6}, "youngs_modulus_gpa": {"mean": 157.34, "standard_error": 4.693, "cells": 6}, "refractive_index": {"mean": 1.9, "standard_error": 0.011, "cells": 4}, "static_dielectric_constant": {"mean": 13.801, "standard_error": 0.459, "cells": 4}, "tauc_gap_ev": {"mean": 5.537, "standard_error": 0.069, "cells": 4}, "mean_coordination": {"mean": 5.316, "standard_error": 0.066, "cells": 6}, "mean_bond_length_angstrom": {"mean": 1.953, "standard_error": 0.005, "cells": 6}, "formation_energy_ev_per_atom": {"mean": -3.402, "standard_error": 0.006, "cells": 6}, "neighbours": {"Al": {"O": {"number": 4.632, "median_distance_angstrom": 1.811}}, "Hf": {"O": {"number": 6.478, "median_distance_angstrom": 2.112}}, "O": {"Al": {"number": 1.737, "median_distance_angstrom": 1.811}, "Hf": {"number": 0.388, "median_distance_angstrom": 2.112}, "Zr": {"number": 1.031, "median_distance_angstrom": 2.132}}, "Zr": {"O": {"number": 6.492, "median_distance_angstrom": 2.132}}}, "spectrum": {"note": "Near and below the gap it includes the defect states that so fast a quench leaves.", "photon_energy_ev": [4.5, 5.0, 5.5, 6.0, 6.5, 7.0, 7.5, 8.0, 8.5], "epsilon_2": [0.0, 0.0, 0.009, 0.255, 0.966, 1.894, 2.667, 3.195, 3.373]}, "notes_on_the_results": {"remarks": ["HSE06's highest filled and lowest empty levels at Γ, which may be a defect's, lie 5.29, 5.51, 5.51, 5.62 eV apart in the cells. It puts the six levels on each side of the gap 1.19 eV further apart, on average, than r²SCAN does.", "Tauc's line is fitted to the cells' mean r²SCAN spectrum of independent electrons, raised by that much, where α is 30,000 to 200,000 cm⁻¹. α first reaches 10,000 cm⁻¹ at 5.75 eV and 100,000 cm⁻¹ at 6.40 eV.", "The cells' own indices are 1.924, 1.903, 1.873, 1.899, and those cells' mean density is 4.725 g/cm³."]}, "run_times": ["melt and quench on the learned potential PET-MAD-S 1.6, 6 runs (102 atoms): 4,970 to 5,085 s each on 4 vCPUs (AMD EPYC).", "r²SCAN+rVV10 relaxation in VASP, 6 runs (102 atoms): 208 to 537 s each on 16 vCPUs (AMD EPYC, Intel Xeon).", "r²SCAN response to a field in VASP, 4 runs (102 atoms): 674 to 1,593 s each on 16 vCPUs (AMD EPYC, Intel Xeon).", "r²SCAN+rVV10 force constants in VASP, 4 runs (102 atoms): 389 to 716 s each on 16 vCPUs (AMD EPYC, Intel Xeon).", "r²SCAN+rVV10 elastic constants in VASP, 6 runs (102 atoms): 597 to 833 s each on 16 vCPUs (AMD EPYC, Intel Xeon).", "HSE06 levels in VASP, 4 runs (102 atoms): 130 to 137 s each on 16 vCPUs (Intel Xeon).", "r²SCAN optical spectrum in VASP, 4 runs (102 atoms): 390 to 504 s each on 16 vCPUs (AMD EPYC, Intel Xeon)."]}